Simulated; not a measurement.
{"formula": "Ta5CrMn4", "space_group": "P4/mmm", "property": "optical response and colour of a metal", "method": {"name": "r²SCAN", "program": "dft", "known_error": "In our tests on 21 metals, its reflectance near 633 nm missed the measured one by 4 percentage points in the median, but by 19 to 28 in copper, TiN and AuAl₂, and in an earlier test by 38 in VN."}, "notes": ["The spectrum is that of independent particles, without local fields or spin–orbit coupling. The free electrons' damping isn't calculated, but taken as 0.1 eV. The transitions between bands are smeared by 0.1 eV, and their lifetimes, which would smooth peaks and dips, are left out.", "A reflectance is a flat surface's at normal incidence, and the colour is that of its mirror reflection in daylight. They and ε are means over polarisations. The film is free-standing and has that mean ε, and the sunlight is AM1.5G. The sphere is far smaller than the wavelength, and a value for a range is a mean over photon energy.", "These are the figures of the magnetic order that is given, and can change much with that order. The plasma energy and colour can be far off if the moments are false.", "The lowest plasmon is taken as the first energy at which ε₁ rises through zero with an ε₂ under 2, or under 5 if that zero is sharp. The strongest peak of energy loss can lie far higher. Over 8 eV ε₁ often grazes zero, so the plasmon can be many eV wide, and another zero could have counted. Its energy hasn't been tested against measurement.", "The remaining notes are on the crystal's structure and ground state.", "r²SCAN puts the magnetic metals Cr, Fe and Co too low in energy beside many of their compounds, so one that has been made can seem unstable, most of all where that element is among its competing phases.", "r²SCAN can give a metal moments that are too large, or that the real one lacks, and can choose the wrong order."], "values": {"unscreened_plasma_energy_of_free_electrons_eV": 4.33, "least_unscreened_plasma_energy_over_polarisations_eV": 3.83, "polarisation_of_plasmon_and_onset": "across c", "lowest_plasmon_eV": 22.49, "interband_onset_eV": null, "reflectance_percent": {"450 nm": 59, "550 nm": 57, "633 nm": 56, "650 nm": 56}, "permittivity_at_633_nm": {"ε1": 17, "ε2": 31}, "interband_ε2": {"0.5 eV": 13, "0.75 eV": 18, "1 eV": 20, "1.25 eV": 22, "1.5 eV": 25, "2 eV": 31, "3 eV": 29, "5 eV": 15}, "colour_CIELAB": {"L*": 80, "a*": 0, "b*": -2, "C*": 2}, "sunlight_absorbed_by_an_opaque_piece_percent": 44, "daylight_through_a_10_nm_film_percent": 12, "width_of_hyperbolic_range_eV": 0.0, "absorption_of_a_small_sphere_in_water_um2_per_um3": {"400 to 700 nm": 7.2, "700 to 1350 nm": 3.2}, "mean_interband_ε2_from_800_to_2500_nm": 20}, "structure": {"cell": {"a": 3.052, "c": 15.306}, "sites": [["Ta", "1a", 0, 0, 0], ["Ta", "2g", 0, 0, 0.1988], ["Ta", "2g", 0, 0, 0.3976], ["Cr", "1d", 0.5, 0.5, 0.5], ["Mn", "2h", 0.5, 0.5, 0.0992], ["Mn", "2h", 0.5, 0.5, 0.2977]], "relaxed_in": "r²SCAN", "starting_structure": "a calculated one from the Alexandria database"}, "ground_state": {"method": "r²SCAN", "program": "dft", "energy_above_hull_meV_per_atom": 17, "magnetic_order": "ferromagnetic"}, "notes_on_the_results": {"notes": ["The free electrons' plasma energy is 4.33 eV (4.6 across c and 3.8 along c). The plasmon is given for light polarised across c, where the crystal conducts best. That polarisation's ε₁ first rises through zero at 0.71 eV, but with an ε₂ of 21 that is too damped to count as a plasmon. The lowest zero that is sharp, or has little loss, is the plasmon at 22.49 eV.", "Up to 8 eV, the mean ε₂ of the transitions between bands has local peaks of 34 at 2.4 eV and 18 at 4.7 eV. For light polarised across c, the ε₂ of the transitions between bands is already over 1 at 0.3 eV, the lowest energy that is looked at, so no onset is given. A clear window, in which it stays under 1 just above the plasmon, is looked for only where the plasmon lies under 5 eV.", "Between 0.5 and 5 eV, a small sphere of it in water absorbs with its most prominent peak at 4.30 eV, where its cross-section for each volume is 33 μm² per μm³ and ε is −2.0 + 14i. The sphere's plasmon needs ε₁ near −3.5 and a small ε₂.", "From 4.43 eV to 4.65 eV, ε₁ is negative for one polarisation and positive for another. But to count as hyperbolic it has to be larger in size than ε₂ in both, and no such range is 0.05 eV wide. Within that stretch it comes nearest at 4.60 eV, where ε is 0.73 + 17i across c and −0.76 + 17i along c."]}, "run_times": {"this_property": ["r²SCAN single point with independent-particle optics (10 atoms, 676 k-points, 338-point k-mesh for the optics, 167 bands, k·p interpolation between the k-points, spin-polarised): 99 s on 16 vCPUs (AMD EPYC)."]}}